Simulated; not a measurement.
{"formula": "Tl3Pu2VS6", "space_group": "C2/m", "property": "electric field gradients and quadrupole couplings", "method": {"name": "r²SCAN", "program": "dft", "known_error": "In our tests on 74 crystals, none a known magnet or with a U, 83 quadrupole couplings lay typically 10% from the measured ones, but small ones can be far off, and in four salts with nearly degenerate d orbitals Fe's Mössbauer splittings were mostly 1.6 to 3 times too large."}, "notes": ["The gradients are for atoms at rest. Vzz is the tensor's principal value of largest size. A coupling is the size of eQVzz/h, for the isotope's tabulated quadrupole moment Q (Stone, IAEA, INDC(NDS)-0833, 2021). A site's number counts its element's sites in the structure's order.", "Spin–orbit coupling is left out, which can move the gradients at and beside Tl and Pu. In our tests it moved some heavy elements' by next to nothing, and Bi's in Bi₂Se₃ by over half.", "We haven't compared a gradient at Tl1 and Tl2 with measurement, so the known error doesn't cover it.", "The gradients are those of the magnetic state, whose order, uneven filling of the orbitals or slight distortion can give a site a gradient or an asymmetry that the structure's symmetry forbids. Where it makes a site's atoms differ, the largest is given. An NQR line leaves out the hyperfine field of that order, which would split it.", "The remaining notes are on the crystal's structure and ground state.", "A partly filled 5f shell has several states in r²SCAN, and a calculation can end in one that is up to 0.1 eV per atom above the lowest, with another gap and another ranking of the magnetic orders.", "r²SCAN puts the filled 5f levels of plutonium too high and the empty ones too low, which can close a gap, and then makes its magnetic order unreliable.", "r²SCAN can give a metal moments that are too large, or that the real one lacks, and can choose the wrong order."], "caution": "Some of these results are doubtful; see the notes after them.", "values": {"sites": {"Tl1": {"Vzz_1e21_V_per_m2": -9.32, "asymmetry": 0.52}, "Tl2": {"Vzz_1e21_V_per_m2": -8.39, "asymmetry": 0.12}, "Pu": {"Vzz_1e21_V_per_m2": null}, "V": {"Vzz_1e21_V_per_m2": -2.92, "asymmetry": 0.23, "Vzz_axis": "towards a neighbouring S", "isotope": "51V", "quadrupole_coupling_size_MHz": 3.67, "highest_NQR_line_MHz": 0.782}, "S1": {"Vzz_1e21_V_per_m2": 2.87, "asymmetry": 0.81, "isotope": "33S", "quadrupole_coupling_size_MHz": 4.81, "highest_NQR_line_MHz": 2.65}, "S2": {"Vzz_1e21_V_per_m2": -2.18, "asymmetry": 0.89, "isotope": "33S", "quadrupole_coupling_size_MHz": 3.66, "highest_NQR_line_MHz": 2.06}}}, "structure": {"cell": {"a": 6.843, "b": 11.877, "c": 7.784, "beta": 107.45}, "sites": [["Tl", "2a", 0, 0, 0], ["Tl", "4g", 0, 0.3283, 0], ["Pu", "4h", 0, 0.1656, 0.5], ["V", "2d", 0, 0.5, 0.5], ["S", "4i", 0.2555, 0, 0.7023], ["S", "8j", 0.2167, 0.3479, 0.6883]], "relaxed_in": "r²SCAN", "starting_structure": "a calculated one from the Alexandria database"}, "ground_state": {"method": "r²SCAN", "program": "dft", "energy_above_hull_meV_per_atom": 43, "magnetic_order": "ferromagnetic", "kind_of_order_is_decided_in_this_method": false}, "notes_on_the_results": {"notes": ["In 10²¹ V/m², Vzz comes out as +20.2 (asymmetry 0.00) at Pu. That isn't given as a value, since the f shell may be partly filled, and this calculation can't be relied on for which of its orbitals are filled.", "By Löwdin's projections, V's d orbitals hold 3.60 electrons, and dxy + dx²−y² − (dxz + dyz)/2 − dz² is −0.31, with z along the axis of Vzz. These counts move charge from anions to cations, so they compare only between sites with like neighbours, and to about 0.03 electron. A positive imbalance makes Vzz more positive, but uneven p orbitals, which aren't counted, often outweigh it.", "At Tl1, Tl2, S1 and S2, a coarser mesh of k-points may change the gradient by up to a quarter, or by 0.04 × 10²¹ V/m² where it is small.", "Where the asymmetry is near 1, Vzz's sign and axis say little.", "The remaining notes are on the crystal's structure and ground state.", "The ground state's moments on plutonium are the spins alone, without the orbital moments that spin–orbit coupling brings. The real moments on plutonium, and their order, may be quite different, or they may vanish.", "The magnetic order is undecided, since the lowest states are too close to rank with confidence.", "The ground state's bands, in r²SCAN, touch or overlap only slightly, and that functional can close a real gap.", "Spin–orbit coupling takes the ground state's density of states at the Fermi level from 0.12 to 0.44 per eV per atom."]}, "run_times": {"this_property": ["r²SCAN single point with electric field gradients, 2 runs (12 atoms, spin-polarised): 2.1 min (360 k-points) and 3.9 min (640 k-points) on 16 vCPUs (Intel Xeon).", "r²SCAN single point (12 atoms, 360 k-points, spin-polarised): 2.7 min on 16 vCPUs (Intel Xeon).", "Together these used 2.3 vCPU-hours."]}}